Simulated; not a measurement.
{"formula": "Rb4KTl3Cl8", "space_group": "R-3m", "property": "effective masses", "method": {"name": "r²SCAN+rVV10 without spin–orbit coupling or phonons, as the bare bands' conductivity masses, averaged over each edge's carriers at 300 K", "program": "The DFT code and BoltzTraP2 26.3.1"}, "notes": ["A carrier's mass is the harmonic mean over directions.", "The distance to the next band is the least at one k-point, among the states within 0.1 eV of the edge.", "Spin–orbit coupling on its heavy atoms can change the masses markedly.", "The calculated cell is nearly 4 copies of a smaller one. That folds the bands, so the next band can be the same one, brought from another wavevector.", "The remaining notes are on the crystal's structure and ground state.", "Without spin–orbit coupling, the gap in r²SCAN+rVV10 of a halide of Tl or Pb is typically about 10% too narrow.", "With spin–orbit coupling a gap in r²SCAN+rVV10 is usually too narrow, so it needn't be nearer the real one than the gap without."], "caution": "Some of these results are doubtful; see the notes after them.", "structure": {"cell": {"a": 9.122, "c": 22.239}, "sites": [["Rb", "3a", 0, 0, 0], ["Rb", "9e", 0.5, 0, 0], ["K", "3b", 0, 0, 0.5], ["Tl", "9d", 0.5, 0, 0.5], ["Cl", "6c", 0, 0, 0.2487], ["Cl", "18h", 0.1644, 0.8356, 0.5808]], "relaxed_in": "r²SCAN+rVV10", "starting_structure": "a calculated one from the Alexandria database"}, "values": {"electron_mass_mₑ": 0.58, "electron_masses_by_direction_mₑ": {"in the ab plane": 0.51, "along c": 0.81}, "electron_density_of_states_mass_mₑ": 0.57, "effective_density_of_conduction_states_at_300_K_per_cm3": 1.1e+19, "distance_to_the_next_conduction_band_eV": 0.44, "hole_mass_mₑ": 4.8, "hole_masses_by_direction_mₑ": {"in the ab plane": 4.6, "along c": 5.3}, "hole_density_of_states_mass_mₑ": 11, "effective_density_of_valence_states_at_300_K_per_cm3": 8.7e+20, "distance_to_the_next_valence_band_eV": 0.0}, "ground_state": {"method": "r²SCAN+rVV10", "program": "dft", "energy_above_hull_meV_per_atom": 19, "magnetic_order": "none"}, "notes_on_the_results": {"on_the_method": {"known_error": "We have no test on bands as narrow as its holes', whose masses depend strongly on the functional, and whose real carriers often hop as small polarons."}}, "run_times": {"this_property": ["r²SCAN+rVV10 single point with band energies, 5 runs (16 atoms, 16 k-points): from 11 s (bands at 19 k-points) to 40 s (bands at 320 k-points) on 16 vCPUs, summing to 1.8 min.", "BoltzTraP2, band interpolation and Boltzmann transport (16 atoms, 4 bands, 282 irreducible k-points): 5 s on 4 vCPUs (Intel Xeon).", "Together these used 29 vCPU-minutes."]}}